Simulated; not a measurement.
{"formula": "YCo2Al2B", "space_group": "P4/mmm", "property": "relaxed structure and formation energy", "method": {"name": "r²SCAN", "program": "dft", "known_error": "On magnetic metals in our tests, it missed measured formation enthalpies by 0.08 eV per atom and volumes by 2% on average. Its competing phases and elements may have used any of our builds. Put on one zero, their energies agreed within 0.13 meV per atom in nine of ten, but about one magnetic run in fifty ended in another state."}, "notes": ["A learned potential took the relaxation's first steps, and DFT finished it. No distortion of lower symmetry was looked for, except any that an order of spins or orbitals brings, so the crystal may be unstable against one.", "The hull is built from a list of measured and predicted phases of these elements, in the same method. Most of those were relaxed by a learned potential and then loosely by DFT, which in a few left the potential's cell as it was.", "In our tests the cohesive energies of 22 transition metals missed by 0.4 eV per atom on average, and a compound carries its elements' errors in proportion.", "The states at the Fermi level are averaged over about 0.1 eV.", "Our list of phases has no other structure of this formula, so none was compared.", "r²SCAN puts the magnetic metals Cr, Fe and Co too low in energy beside many of their compounds, so one that has been made can seem unstable, most of all where that element is among its competing phases. In our tests, the formation energies of CoSb, Co₂P, Zr₂Co, HfCo₂, FeGe, FeSi and Cr₃Si lay about 0.1 to 0.2 eV per atom above measured ones, but those of Pt's alloys with Cr or Fe (CrPt₃, FePt, FePt₃ and Fe₃Pt) lay about as far below.", "r²SCAN can give a metal moments that are too large, or that the real one lacks, and can choose the wrong order."], "caution": "Some of these results are doubtful; see the notes after them.", "structure": {"cell": {"a": 3.941, "c": 5.446}, "sites": [["Y", "1a", 0, 0, 0], ["Co", "2e", 0, 0.5, 0.5], ["Al", "2h", 0.5, 0.5, 0.2447], ["B", "1b", 0, 0, 0.5]], "relaxed_in": "r²SCAN", "before_relaxation": {"source": "a calculated one from the Alexandria database", "space_group": "P4/mmm", "cell": {"a": 3.953, "c": 5.485}, "sites": [["Y", "1a", 0, 0, 0], ["Co", "2e", 0, 0.5, 0.5], ["Al", "2h", 0.5, 0.5, 0.242], ["B", "1b", 0, 0, 0.5]]}}, "values": {"formation_energy_eV_per_atom": -0.472, "energy_above_hull_meV_per_atom": 71, "cohesive_energy_eV_per_atom": 4.96, "band_gap_eV": 0.0, "states_at_fermi_level_per_eV_per_atom": 0.4, "unenhanced_sommerfeld_coefficient_mJ_per_K2_per_mol_of_atoms": 0.93, "density_g_per_cm3": 5.33, "volume_Å3_per_atom": 14.1, "magnetic_order": "ferromagnetic", "kind_of_order_is_decided_in_this_method": false, "net_moment_μB_per_formula_unit": 1.28, "dimensions_of_bonding": 3, "is_polar": false, "nearest_neighbours_Å": {"Co–B": 1.97, "Co–Al": 2.41, "Y–B": 2.72}, "neighbours": {"Y": "2 B at 2.72 Å (180° apart) and 8 Al at 3.09 Å", "Co": "2 B at 1.97 Å (180° apart), 4 Al at 2.41 Å and 4 Co at 2.79 Å", "Al": "4 Co at 2.41 Å, 2 Al at 2.67 and 2.78 Å and 4 Y at 3.09 Å", "B": "4 Co at 1.97 Å and 2 Y at 2.72 Å [BCo₄Y₂ octahedron]"}, "shortest_distances_of_other_pairs_Å": {"Y–Co": 3.36, "Y–Y": 3.94}, "lowest_mixture_of_other_formulas": [{"formula": "YCo2B2", "space_group": "I4/mmm", "share_of_atoms": 0.417, "formation_energy_eV_per_atom": -0.526, "structure_is_from": "the Materials Project"}, {"formula": "CoAl", "space_group": "Pm-3m", "share_of_atoms": 0.333, "formation_energy_eV_per_atom": -0.537, "structure_is_from": "the Materials Project"}, {"formula": "YAl2", "space_group": "Fd-3m", "share_of_atoms": 0.25, "formation_energy_eV_per_atom": -0.581, "structure_is_from": "the Materials Project"}], "energy_above_that_mixture_meV_per_atom": 71}, "notes_on_the_results": {"notes": ["The formation energy is relative to hcp Y (ferromagnetic in r²SCAN, unlike the real metal; the moments lower that metal by about 40 meV per Y atom), ferromagnetic fcc Co (lower in r²SCAN than its usual form), fcc Al and α-rhombohedral B.", "The magnetic order is undecided, since the lowest states are too close to rank with confidence."]}, "run_times": {"relaxation_and_ground_state": ["The learned potential PET-OMat, first guess at the structure, which DFT may not use (6 atoms): 11 s on 4 vCPUs (AMD EPYC).", "r²SCAN single point, 11 runs: from 7 s (6 atoms, 392 k-points, light settings) to 36 s (12 atoms, 200 k-points, spin-polarised, light settings) on 4 vCPUs (Intel Xeon), summing to 3.5 min.", "r²SCAN single point, 5 runs (spin-polarised): from 7 s (24 atoms, 98 k-points, light settings) to 47 s (24 atoms, 128 k-points, light settings) on 16 vCPUs, summing to 90 s.", "r²SCAN relaxation, 5 runs (spin-polarised): from 6 s (6 atoms, 490 k-points, 4 steps) to 24 s (12 atoms, 250 k-points, 7 steps) on 16 vCPUs, summing to 73 s.", "r²SCAN single point, 2 runs (spin-polarised, light settings): 34 s (6 atoms, 392 k-points) and 74 s (12 atoms, 196 k-points) on 4 vCPUs (Intel Xeon).", "r²SCAN single point (24 atoms, 5×5×5 k-mesh, spin-polarised, light settings): 8 s on 16 vCPUs (AMD EPYC).", "r²SCAN single point with band energies (6 atoms, 1,176 k-points, bands at 224 k-points, spin-polarised): 11 s on 16 vCPUs (Intel Xeon).", "Together these used 71 vCPU-minutes."]}}